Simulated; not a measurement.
{"material": "amorphous Mg₀.₇B₀.₃O₀.₉₉N₀.₁₁ on GaN", "family": "amorphous insulators on GaN and silicon carbide", "design": {"channel": "GaN", "host": "Mg", "guest": "B", "share": 0.3, "nitrogen": 0.1}, "what": "one periodic stack of amorphous Mg₀.₇B₀.₃O₀.₉₉N₀.₁₁ and GaN(0001), with two interfaces", "formula": "Ga120Mg47B20H18N128O74", "method": "Quenched from the melt with the learned potential PET-MAD, and partly relaxed in r²SCAN with the channel's inner planes held. The barriers use this stack's line-up, HSE06 edges for the channel, and dielectric-dependent PBE0 edges for the vibrating glass. The channel is two mirrored halves, whose backs are capped with hydrogen and face each other across a gap.", "check_against_measurements": {"summary": "Barriers for holes were compared with 18 photoemission values from three groups, mostly of simple oxides on GaN. A change of insulator within one group's values was 0.63 eV off, against 1.03 eV for predicting no change, but among the metal oxides alone it was hardly better than predicting no change. Barriers for electrons failed the same check (1.6 eV off, no better than no change), and oxynitrides, the interface's own dipole and the other properties are unchecked.", "properties": {"barrier for holes": {"bar": "missed, with an error in a change of 0.63 eV, where 0.5 was allowed and predicting no change gives 1.03", "least_change_taken_as_resolved": "0.65 eV"}}, "failed": {"barrier for electrons": "an error in a change of 1.63 eV, against a bar of 0.50 and 1.60 for predicting no change"}}, "known_limit": "Against 12 measured cases on GaN and SiC, ten of this method's conduction edges were within about 0.8 eV, as often high as low. MgO's was about 3 eV too low, and that of an oxide of Al and Ti 1.5 eV too high. So a change in the barrier for electrons between insulators was no better than predicting none.", "caveats": ["By our own rule, a cell is partly crystallised if its cations' strongest Bragg peak is over half a perfect crystal's. Glassy ones have 0.15 to 0.4 of it, and some lie between.", "The hybrid's gaps of these glasses can miss those of real films by about 2 eV either way. Silica's is 9.9 eV against a measured 8.9 (Afanas'ev and Stesmans, 2000), and MgO's barriers on GaN are 2.3 eV for holes and 0.1 for electrons, against a measured 1.2 and 2.8 (Supardan and colleagues, 2019)."], "why_null": "On GaN, this method put the conduction edge about 3 eV too low for MgO, and 1.5 eV too high for an oxide of Al and Ti, so it gives no barrier for electrons for insulators like those.", "against_photoemission": "This very pair wasn't compared. In the check's MgO on GaN, the insulator's conduction edge over the channel's valence edge is 2.91 eV below one group's measured value, and the barrier for holes is 1.12 eV above one group's measured value. Nitrogen moves the valence edge, and this design may miss by another amount.", "quench_ps": 13.8, "partly_crystallised": false, "strongest_bragg_peak_of_the_cations": 0.156, "barriers_ev": {"electrons": null, "holes": 1.438}, "r2scan_gap_at_one_k_point_ev": 0.983, "largest_force_left_ev_angstrom": 0.073, "structure_from_learned_potential": {"lattice_angstrom": [[9.567, 5.524, 0.0], [-9.567, 5.524, 0.0], [0.0, 0.0, 46.696]], "sites_fractional": [["Ga", 0.0012, 0.4982, 0.6006], ["Ga", 0.1615, 0.8302, 0.6014], ["Ga", 0.0007, 0.9976, 0.5982], ["Ga", 0.1617, 0.3243, 0.5982], ["Ga", 0.3322, 0.6665, 0.6004], ["Ga", 0.3379, 0.1684, 0.6037], ["Ga", 0.4921, 0.4936, 0.6005], ["Ga", 0.6576, 0.8279, 0.599], ["Ga", 0.4982, 0.992, 0.6001], ["Ga", 0.6632, 0.3304, 0.5982], ["Ga", 0.8258, 0.6625, 0.6013], ["Ga", 0.8275, 0.1675, 0.5982], ["N", 0.1655, 0.6677, 0.587], ["N", 0.3313, 0.9981, 0.5891], ["N", 0.1705, 0.1625, 0.5865], ["N", 0.3253, 0.4961, 0.5873], ["N", 0.495, 0.8296, 0.5847], ["N", 0.4971, 0.3302, 0.5865], ["N", 0.6602, 0.6619, 0.5865], ["N", 0.8305, 0.9984, 0.5882], ["N", 0.6593, 0.1603, 0.5857], ["N", 0.8331, 0.4985, 0.5876], ["N", 0.9959, 0.8287, 0.5871], ["N", 0.998, 0.3294, 0.586], ["Ga", 0.167, 0.6673, 0.5453], ["Ga", 0.3331, 0.0002, 0.5461], ["Ga", 0.1685, 0.1663, 0.5448], ["Ga", 0.3329, 0.5004, 0.5452], ["Ga", 0.4991, 0.833, 0.5441], ["Ga", 0.4989, 0.3326, 0.545], ["Ga", 0.6659, 0.6657, 0.5451], ["Ga", 0.8326, 0.9995, 0.5451], ["Ga", 0.6651, 0.1654, 0.5443], ["Ga", 0.8338, 0.5004, 0.5454], ["Ga", 0.9997, 0.8319, 0.5451], ["Ga", 0.0001, 0.3335, 0.5445], ["N", 0.0, 0.5, 0.5315], ["N", 0.1667, 0.8333, 0.5315], ["N", 0.0, 0.0, 0.5315], ["N", 0.1667, 0.3333, 0.5315], ["N", 0.3333, 0.6667, 0.5315], ["N", 0.3333, 0.1667, 0.5315], ["N", 0.5, 0.5, 0.5315], ["N", 0.6667, 0.8333, 0.5315], ["N", 0.5, 0.0, 0.5315], ["N", 0.6667, 0.3333, 0.5315], ["N", 0.8333, 0.6667, 0.5315], ["N", 0.8333, 0.1667, 0.5315], ["Ga", 0.0, 0.5, 0.4896], ["Ga", 0.1667, 0.8333, 0.4896], ["Ga", 0.0, 0.0, 0.4896], ["Ga", 0.1667, 0.3333, 0.4896], ["Ga", 0.3333, 0.6667, 0.4896], ["Ga", 0.3333, 0.1667, 0.4896], ["Ga", 0.5, 0.5, 0.4896], ["Ga", 0.6667, 0.8333, 0.4896], ["Ga", 0.5, 0.0, 0.4896], ["Ga", 0.6667, 0.3333, 0.4896], ["Ga", 0.8333, 0.6667, 0.4896], ["Ga", 0.8333, 0.1667, 0.4896], ["N", 0.1667, 0.6667, 0.4759], ["N", 0.3333, 1.0, 0.4759], ["N", 0.1667, 0.1667, 0.4759], ["N", 0.3333, 0.5, 0.4759], ["N", 0.5, 0.8333, 0.4759], ["N", 0.5, 0.3333, 0.4759], ["N", 0.6667, 0.6667, 0.4759], ["N", 0.8333, 1.0, 0.4759], ["N", 0.6667, 0.1667, 0.4759], ["N", 0.8333, 0.5, 0.4759], ["N", 0.0, 0.8333, 0.4759], ["N", 1.0, 0.3333, 0.4759], ["Ga", 0.1667, 0.6667, 0.434], ["Ga", 0.3333, 1.0, 0.434], ["Ga", 0.1667, 0.1667, 0.434], ["Ga", 0.3333, 0.5, 0.434], ["Ga", 0.5, 0.8333, 0.434], ["Ga", 0.5, 0.3333, 0.434], ["Ga", 0.6667, 0.6667, 0.434], ["Ga", 0.8333, 1.0, 0.434], ["Ga", 0.6667, 0.1667, 0.434], ["Ga", 0.8333, 0.5, 0.434], ["Ga", 0.0, 0.8333, 0.434], ["Ga", 1.0, 0.3333, 0.434], ["N", 0.0, 0.5, 0.4203], ["N", 0.1667, 0.8333, 0.4203], ["N", 0.0, 0.0, 0.4203], ["N", 0.1667, 0.3333, 0.4203], ["N", 0.3333, 0.6667, 0.4203], ["N", 0.3333, 0.1667, 0.4203], ["N", 0.5, 0.5, 0.4203], ["N", 0.6667, 0.8333, 0.4203], ["N", 0.5, 0.0, 0.4203], ["N", 0.6667, 0.3333, 0.4203], ["N", 0.8333, 0.6667, 0.4203], ["N", 0.8333, 0.1667, 0.4203], ["Ga", 0.0, 0.5, 0.3784], ["Ga", 0.1667, 0.8333, 0.3784], ["Ga", 0.0, 0.0, 0.3784], ["Ga", 0.1667, 0.3333, 0.3784], ["Ga", 0.3333, 0.6667, 0.3784], ["Ga", 0.3333, 0.1667, 0.3784], ["Ga", 0.5, 0.5, 0.3784], ["Ga", 0.6667, 0.8333, 0.3784], ["Ga", 0.5, 0.0, 0.3784], ["Ga", 0.6667, 0.3333, 0.3784], ["Ga", 0.8333, 0.6667, 0.3784], ["Ga", 0.8333, 0.1667, 0.3784], ["N", 0.1667, 0.6667, 0.3647], ["N", 0.3333, 1.0, 0.3647], ["N", 0.1667, 0.1667, 0.3647], ["N", 0.3333, 0.5, 0.3647], ["N", 0.5, 0.8333, 0.3647], ["N", 0.5, 0.3333, 0.3647], ["N", 0.6667, 0.6667, 0.3647], ["N", 0.8333, 1.0, 0.3647], ["N", 0.6667, 0.1667, 0.3647], ["N", 0.8333, 0.5, 0.3647], ["N", 0.0, 0.8333, 0.3647], ["N", 1.0, 0.3333, 0.3647], ["H", 0.3333, 1.0, 0.3428], ["H", 0.1667, 0.1667, 0.3428], ["H", 0.3333, 0.5, 0.3428], ["H", 0.5, 0.8333, 0.3428], ["H", 0.6667, 0.6667, 0.3428], ["H", 0.6667, 0.1667, 0.3428], ["H", 0.8333, 0.5, 0.3428], ["H", 0.0, 0.8333, 0.3428], ["H", 1.0, 0.3333, 0.3428], ["Ga", 0.0069, 0.4977, 0.0019], ["Ga", 0.1652, 0.8269, 0.0013], ["Ga", 0.9995, 0.0012, 0.9981], ["Ga", 0.1687, 0.3355, 0.0016], ["Ga", 0.3413, 0.6686, 0.9942], ["Ga", 0.3365, 0.1737, 0.0026], ["Ga", 0.5116, 0.5073, 0.0001], ["Ga", 0.6687, 0.8369, 0.9981], ["Ga", 0.5026, 0.0008, 0.9999], ["Ga", 0.6726, 0.3317, 0.0003], ["Ga", 0.8343, 0.6689, 0.0008], ["Ga", 0.8382, 0.1672, 0.0], ["N", 0.1726, 0.6647, 0.0136], ["N", 0.3328, 0.0006, 0.0133], ["N", 0.1652, 0.1667, 0.0138], ["N", 0.3405, 0.5016, 0.0122], ["N", 0.5006, 0.8336, 0.0131], ["N", 0.508, 0.3384, 0.014], ["N", 0.6716, 0.6725, 0.0142], ["N", 0.8364, 0.0001, 0.0137], ["N", 0.6694, 0.1658, 0.0142], ["N", 0.8391, 0.5024, 0.013], ["N", 0.001, 0.835, 0.0132], ["N", 0.0025, 0.3324, 0.0153], ["Ga", 0.1688, 0.6664, 0.0553], ["Ga", 0.3339, 0.9997, 0.0555], ["Ga", 0.1653, 0.1661, 0.0557], ["Ga", 0.3348, 0.5017, 0.0547], ["Ga", 0.4997, 0.8326, 0.0546], ["Ga", 0.5016, 0.3348, 0.0558], ["Ga", 0.6672, 0.6682, 0.0557], ["Ga", 0.8334, 0.9995, 0.0551], ["Ga", 0.6669, 0.166, 0.0556], ["Ga", 0.8342, 0.5003, 0.0555], ["Ga", 0.0001, 0.8343, 0.0554], ["Ga", 0.9998, 0.3326, 0.0564], ["N", 0.0, 0.5, 0.0693], ["N", 0.1667, 0.8333, 0.0693], ["N", 0.0, 0.0, 0.0693], ["N", 0.1667, 0.3333, 0.0693], ["N", 0.3333, 0.6667, 0.0693], ["N", 0.3333, 0.1667, 0.0693], ["N", 0.5, 0.5, 0.0693], ["N", 0.6667, 0.8333, 0.0693], ["N", 0.5, 0.0, 0.0693], ["N", 0.6667, 0.3333, 0.0693], ["N", 0.8333, 0.6667, 0.0693], ["N", 0.8333, 0.1667, 0.0693], ["Ga", 0.0, 0.5, 0.1112], ["Ga", 0.1667, 0.8333, 0.1112], ["Ga", 0.0, 0.0, 0.1112], ["Ga", 0.1667, 0.3333, 0.1112], ["Ga", 0.3333, 0.6667, 0.1112], ["Ga", 0.3333, 0.1667, 0.1112], ["Ga", 0.5, 0.5, 0.1112], ["Ga", 0.6667, 0.8333, 0.1112], ["Ga", 0.5, 0.0, 0.1112], ["Ga", 0.6667, 0.3333, 0.1112], ["Ga", 0.8333, 0.6667, 0.1112], ["Ga", 0.8333, 0.1667, 0.1112], ["N", 0.1667, 0.6667, 0.1249], ["N", 0.3333, 1.0, 0.1249], ["N", 0.1667, 0.1667, 0.1249], ["N", 0.3333, 0.5, 0.1249], ["N", 0.5, 0.8333, 0.1249], ["N", 0.5, 0.3333, 0.1249], ["N", 0.6667, 0.6667, 0.1249], ["N", 0.8333, 1.0, 0.1249], ["N", 0.6667, 0.1667, 0.1249], ["N", 0.8333, 0.5, 0.1249], ["N", 0.0, 0.8333, 0.1249], ["N", 1.0, 0.3333, 0.1249], ["Ga", 0.1667, 0.6667, 0.1669], ["Ga", 0.3333, 1.0, 0.1669], ["Ga", 0.1667, 0.1667, 0.1669], ["Ga", 0.3333, 0.5, 0.1669], ["Ga", 0.5, 0.8333, 0.1669], ["Ga", 0.5, 0.3333, 0.1669], ["Ga", 0.6667, 0.6667, 0.1669], ["Ga", 0.8333, 1.0, 0.1669], ["Ga", 0.6667, 0.1667, 0.1669], ["Ga", 0.8333, 0.5, 0.1669], ["Ga", 0.0, 0.8333, 0.1669], ["Ga", 1.0, 0.3333, 0.1669], ["N", 0.0, 0.5, 0.1806], ["N", 0.1667, 0.8333, 0.1806], ["N", 0.0, 0.0, 0.1806], ["N", 0.1667, 0.3333, 0.1806], ["N", 0.3333, 0.6667, 0.1806], ["N", 0.3333, 0.1667, 0.1806], ["N", 0.5, 0.5, 0.1806], ["N", 0.6667, 0.8333, 0.1806], ["N", 0.5, 0.0, 0.1806], ["N", 0.6667, 0.3333, 0.1806], ["N", 0.8333, 0.6667, 0.1806], ["N", 0.8333, 0.1667, 0.1806], ["Ga", 0.0, 0.5, 0.2225], ["Ga", 0.1667, 0.8333, 0.2225], ["Ga", 0.0, 0.0, 0.2225], ["Ga", 0.1667, 0.3333, 0.2225], ["Ga", 0.3333, 0.6667, 0.2225], ["Ga", 0.3333, 0.1667, 0.2225], ["Ga", 0.5, 0.5, 0.2225], ["Ga", 0.6667, 0.8333, 0.2225], ["Ga", 0.5, 0.0, 0.2225], ["Ga", 0.6667, 0.3333, 0.2225], ["Ga", 0.8333, 0.6667, 0.2225], ["Ga", 0.8333, 0.1667, 0.2225], ["N", 0.1667, 0.6667, 0.2362], ["N", 0.3333, 1.0, 0.2362], ["N", 0.1667, 0.1667, 0.2362], ["N", 0.3333, 0.5, 0.2362], ["N", 0.5, 0.8333, 0.2362], ["N", 0.5, 0.3333, 0.2362], ["N", 0.6667, 0.6667, 0.2362], ["N", 0.8333, 1.0, 0.2362], ["N", 0.6667, 0.1667, 0.2362], ["N", 0.8333, 0.5, 0.2362], ["N", 0.0, 0.8333, 0.2362], ["N", 1.0, 0.3333, 0.2362], ["H", 0.3333, 1.0, 0.258], ["H", 0.1667, 0.1667, 0.258], ["H", 0.3333, 0.5, 0.258], ["H", 0.5, 0.8333, 0.258], ["H", 0.6667, 0.6667, 0.258], ["H", 0.6667, 0.1667, 0.258], ["H", 0.8333, 0.5, 0.258], ["H", 0.0, 0.8333, 0.258], ["H", 1.0, 0.3333, 0.258], ["O", 0.4822, 0.3718, 0.6948], ["O", 0.0815, 0.4673, 0.8591], ["O", 0.8762, 0.5983, 0.869], ["Mg", 0.3319, 0.9606, 0.7315], ["O", 0.6952, 0.722, 0.834], ["O", 0.0248, 0.3997, 0.6963], ["O", 0.2497, 0.9965, 0.7955], ["Mg", 0.8114, 0.7867, 0.7981], ["N", 0.3442, 0.6705, 0.9545], ["B", 0.0468, 0.4273, 0.831], ["N", 0.4209, 0.1533, 0.7566], ["Mg", 0.0061, 0.3311, 0.6575], ["O", 0.6929, 0.5907, 0.7802], ["O", 0.4848, 0.2391, 0.9051], ["B", 0.9464, 0.0991, 0.872], ["B", 0.4833, 0.8201, 0.7675], ["O", 0.635, 0.2242, 0.8553], ["Mg", 0.1777, 0.1745, 0.9396], ["B", 0.2986, 0.0909, 0.7733], ["O", 0.0407, 0.4988, 0.6383], ["O", 0.2029, 0.0164, 0.9199], ["Mg", 0.823, 0.2882, 0.7124], ["B", 0.6779, 0.001, 0.7985], ["Mg", 0.8983, 0.3544, 0.7784], ["B", 0.7287, 0.2435, 0.6498], ["O", 0.0193, 0.0092, 0.639], ["O", 0.5107, 0.3996, 0.8698], ["O", 0.4528, 0.3435, 0.8122], ["Mg", 0.6981, 0.1289, 0.884], ["Mg", 0.514, 0.8577, 0.9399], ["B", 0.0072, 0.5151, 0.7012], ["N", 0.4767, 0.593, 0.6977], ["Mg", 0.5336, 0.3677, 0.7733], ["O", 0.1237, 0.1708, 0.8073], ["B", 0.3752, 0.7792, 0.8847], ["O", 0.0147, 0.1367, 0.8982], ["O", 0.362, 0.364, 0.9124], ["O", 0.495, 0.0159, 0.9599], ["O", 0.4078, 0.5682, 0.8269], ["Mg", 0.2868, 0.8861, 0.8315], ["O", 0.506, 0.8243, 0.6811], ["B", 0.5509, 0.7323, 0.6919], ["Mg", 0.0118, 0.8395, 0.9398], ["Mg", 0.9829, 0.3359, 0.8919], ["Mg", 0.552, 0.5224, 0.8352], ["O", 0.1892, 0.1251, 0.7622], ["O", 0.8223, 0.2129, 0.6371], ["B", 0.4803, 0.4789, 0.7126], ["O", 0.5683, 0.5187, 0.9604], ["Mg", 0.4546, 0.2189, 0.8435], ["O", 0.152, 0.8297, 0.6426], ["O", 0.1412, 0.425, 0.813], ["O", 0.4943, 0.958, 0.6405], ["O", 0.1492, 0.3353, 0.961], ["O", 0.7005, 0.219, 0.6784], ["Mg", 0.7637, 0.1981, 0.8297], ["N", 0.266, 0.0346, 0.8559], ["O", 0.4147, 0.0467, 0.6935], ["O", 0.1646, 0.7057, 0.8085], ["Mg", 0.2858, 0.5814, 0.8542], ["Mg", 0.3326, 0.9872, 0.6557], ["Mg", 0.591, 0.1165, 0.7607], ["B", 0.6981, 0.573, 0.9468], ["O", 0.3957, 0.6776, 0.765], ["Mg", 0.094, 0.8015, 0.7831], ["O", 0.4736, 0.4768, 0.6388], ["O", 0.6999, 0.5128, 0.9213], ["Mg", 0.1139, 0.0087, 0.8285], ["B", 0.4891, 0.8211, 0.6482], ["Mg", 0.9835, 0.6194, 0.832], ["O", 0.7618, 0.8083, 0.737], ["Mg", 0.9876, 0.6906, 0.7247], ["O", 0.6014, 0.8025, 0.6368], ["O", 0.3711, 0.7952, 0.8547], ["O", 0.9993, 0.0029, 0.9574], ["O", 0.9476, 0.8037, 0.8959], ["B", 0.9424, 0.6748, 0.8938], ["Mg", 0.1724, 0.668, 0.6569], ["O", 0.7006, 0.1062, 0.7278], ["O", 0.1278, 0.265, 0.6386], ["O", 0.1568, 0.8201, 0.9615], ["Mg", 0.019, 0.9557, 0.7377], ["O", 0.1245, 0.4427, 0.9202], ["Mg", 0.9747, 0.8251, 0.6589], ["Mg", 0.5508, 0.7768, 0.8274], ["O", 0.0744, 0.4418, 0.7556], ["O", 0.976, 0.7966, 0.8205], ["Mg", 0.3405, 0.5315, 0.9253], ["O", 0.024, 0.4768, 0.9611], ["O", 0.6718, 0.8479, 0.9595], ["O", 0.6702, 0.0122, 0.9157], ["O", 0.3391, 0.1885, 0.9632], ["B", 0.0828, 0.0969, 0.7832], ["Mg", 0.5656, 0.6517, 0.757], ["B", 0.7863, 0.5462, 0.7717], ["O", 0.9604, 0.9999, 0.8562], ["O", 0.4481, 0.9117, 0.7557], ["O", 0.3505, 0.7062, 0.6399], ["Mg", 0.6843, 0.1633, 0.9431], ["O", 0.9647, 0.0937, 0.7248], ["O", 0.1081, 0.6504, 0.6961], ["O", 0.9207, 0.6453, 0.7656], ["N", 0.1941, 0.2576, 0.7015], ["O", 0.6429, 0.984, 0.8273], ["O", 0.3539, 0.1695, 0.6438], ["O", 0.9554, 0.9789, 0.7778], ["B", 0.0936, 0.4109, 0.9485], ["Mg", 0.1799, 0.4134, 0.7256], ["Mg", 0.2847, 0.3677, 0.812], ["Mg", 0.8251, 0.0106, 0.9413], ["O", 0.3662, 0.866, 0.9043], ["Mg", 0.1759, 0.6753, 0.9387], ["O", 0.8815, 0.4884, 0.7118], ["O", 0.8767, 0.168, 0.863], ["Mg", 0.6296, 0.6449, 0.6544], ["O", 0.9724, 0.1317, 0.6749], ["Mg", 0.859, 0.7839, 0.8568], ["Mg", 0.5821, 0.0227, 0.6941], ["N", 0.7585, 0.1394, 0.7864], ["O", 0.6569, 0.3004, 0.6374], ["Mg", 0.5263, 0.2477, 0.6738], ["B", 0.7935, 0.8025, 0.7092], ["O", 0.681, 0.3281, 0.9607], ["O", 0.921, 0.4115, 0.8204], ["O", 0.8124, 0.6839, 0.6396], ["O", 0.0021, 0.6366, 0.9147], ["Mg", 0.2072, 0.581, 0.7836], ["Mg", 0.8535, 0.462, 0.937], ["Mg", 0.5127, 0.3284, 0.9445], ["Mg", 0.1003, 0.0069, 0.8863], ["Mg", 0.3145, 0.0044, 0.9521], ["O", 0.1349, 0.8663, 0.7411], ["Mg", 0.6922, 0.3869, 0.8847], ["Mg", 0.7934, 0.0194, 0.7515], ["O", 0.8459, 0.1745, 0.9614], ["O", 0.8268, 0.6639, 0.9596], ["O", 0.9215, 0.8143, 0.7014], ["Mg", 0.3308, 0.337, 0.6649], ["N", 0.4544, 0.451, 0.7424], ["O", 0.7383, 0.4044, 0.7701], ["O", 0.801, 0.3139, 0.9066], ["B", 0.0425, 0.1312, 0.6507], ["Mg", 0.3516, 0.0329, 0.8934], ["N", 0.62, 0.8664, 0.7817], ["B", 0.0498, 0.1636, 0.7022], ["O", 0.7034, 0.7922, 0.6877], ["Mg", 0.337, 0.2477, 0.729], ["B", 0.4453, 0.3367, 0.8954], ["O", 0.3774, 0.6587, 0.8917]]}, "structure_after_r2scan": {"lattice_angstrom": [[9.567, 5.524, 0.0], [-9.567, 5.524, 0.0], [0.0, 0.0, 46.696]], "sites_fractional": [["Ga", 0.0015, 0.4984, 0.6009], ["Ga", 0.1614, 0.8308, 0.6018], ["Ga", 0.0014, 0.9992, 0.5994], ["Ga", 0.1614, 0.3247, 0.5991], ["Ga", 0.3312, 0.6666, 0.6005], ["Ga", 0.3381, 0.1687, 0.604], ["Ga", 0.4914, 0.494, 0.6013], ["Ga", 0.6578, 0.8298, 0.5997], ["Ga", 0.4977, 0.9922, 0.6009], ["Ga", 0.6631, 0.3322, 0.5985], ["Ga", 0.8285, 0.665, 0.6013], ["Ga", 0.8266, 0.1689, 0.5991], ["N", 0.1653, 0.6683, 0.587], ["N", 0.3315, 0.9979, 0.589], ["N", 0.1703, 0.1634, 0.5869], ["N", 0.3251, 0.4962, 0.5876], ["N", 0.4952, 0.8304, 0.585], ["N", 0.4971, 0.3321, 0.5867], ["N", 0.6606, 0.6633, 0.5871], ["N", 0.831, 0.0, 0.5887], ["N", 0.6587, 0.1613, 0.5861], ["N", 0.8338, 0.4998, 0.5877], ["N", 0.9972, 0.8315, 0.5872], ["N", 0.9975, 0.3293, 0.5863], ["Ga", 0.1669, 0.6675, 0.5454], ["Ga", 0.3332, 0.0001, 0.5463], ["Ga", 0.1684, 0.1664, 0.5452], ["Ga", 0.3327, 0.5001, 0.5454], ["Ga", 0.4991, 0.8332, 0.5443], ["Ga", 0.4987, 0.3329, 0.5453], ["Ga", 0.6657, 0.6658, 0.5455], ["Ga", 0.8328, 0.9999, 0.5455], ["Ga", 0.6649, 0.1653, 0.5446], ["Ga", 0.834, 0.5006, 0.5455], ["Ga", 0.9999, 0.8326, 0.5453], ["Ga", 0.0001, 0.3334, 0.5448], ["N", 0.0, 0.5, 0.5315], ["N", 0.1667, 0.8333, 0.5315], ["N", 0.0, 0.0, 0.5315], ["N", 0.1667, 0.3333, 0.5315], ["N", 0.3333, 0.6667, 0.5315], ["N", 0.3333, 0.1667, 0.5315], ["N", 0.5, 0.5, 0.5315], ["N", 0.6667, 0.8333, 0.5315], ["N", 0.5, 0.0, 0.5315], ["N", 0.6667, 0.3333, 0.5315], ["N", 0.8333, 0.6667, 0.5315], ["N", 0.8333, 0.1667, 0.5315], ["Ga", 0.0, 0.5, 0.4896], ["Ga", 0.1667, 0.8333, 0.4896], ["Ga", 0.0, 0.0, 0.4896], ["Ga", 0.1667, 0.3333, 0.4896], ["Ga", 0.3333, 0.6667, 0.4896], ["Ga", 0.3333, 0.1667, 0.4896], ["Ga", 0.5, 0.5, 0.4896], ["Ga", 0.6667, 0.8333, 0.4896], ["Ga", 0.5, 0.0, 0.4896], ["Ga", 0.6667, 0.3333, 0.4896], ["Ga", 0.8333, 0.6667, 0.4896], ["Ga", 0.8333, 0.1667, 0.4896], ["N", 0.1667, 0.6667, 0.4759], ["N", 0.3333, 1.0, 0.4759], ["N", 0.1667, 0.1667, 0.4759], ["N", 0.3333, 0.5, 0.4759], ["N", 0.5, 0.8333, 0.4759], ["N", 0.5, 0.3333, 0.4759], ["N", 0.6667, 0.6667, 0.4759], ["N", 0.8333, 1.0, 0.4759], ["N", 0.6667, 0.1667, 0.4759], ["N", 0.8333, 0.5, 0.4759], ["N", 0.0, 0.8333, 0.4759], ["N", 1.0, 0.3333, 0.4759], ["Ga", 0.1667, 0.6667, 0.434], ["Ga", 0.3333, 1.0, 0.434], ["Ga", 0.1667, 0.1667, 0.434], ["Ga", 0.3333, 0.5, 0.434], ["Ga", 0.5, 0.8333, 0.434], ["Ga", 0.5, 0.3333, 0.434], ["Ga", 0.6667, 0.6667, 0.434], ["Ga", 0.8333, 1.0, 0.434], ["Ga", 0.6667, 0.1667, 0.434], ["Ga", 0.8333, 0.5, 0.434], ["Ga", 0.0, 0.8333, 0.434], ["Ga", 1.0, 0.3333, 0.434], ["N", 0.0, 0.5, 0.4203], ["N", 0.1667, 0.8333, 0.4203], ["N", 0.0, 0.0, 0.4203], ["N", 0.1667, 0.3333, 0.4203], ["N", 0.3333, 0.6667, 0.4203], ["N", 0.3333, 0.1667, 0.4203], ["N", 0.5, 0.5, 0.4203], ["N", 0.6667, 0.8333, 0.4203], ["N", 0.5, 0.0, 0.4203], ["N", 0.6667, 0.3333, 0.4203], ["N", 0.8333, 0.6667, 0.4203], ["N", 0.8333, 0.1667, 0.4203], ["Ga", 0.0, 0.5, 0.3784], ["Ga", 0.1667, 0.8333, 0.3784], ["Ga", 0.0, 0.0, 0.3784], ["Ga", 0.1667, 0.3333, 0.3784], ["Ga", 0.3333, 0.6667, 0.3784], ["Ga", 0.3333, 0.1667, 0.3784], ["Ga", 0.5, 0.5, 0.3784], ["Ga", 0.6667, 0.8333, 0.3784], ["Ga", 0.5, 0.0, 0.3784], ["Ga", 0.6667, 0.3333, 0.3784], ["Ga", 0.8333, 0.6667, 0.3784], ["Ga", 0.8333, 0.1667, 0.3784], ["N", 0.1667, 0.6667, 0.3647], ["N", 0.3333, 1.0, 0.3647], ["N", 0.1667, 0.1667, 0.3647], ["N", 0.3333, 0.5, 0.3647], ["N", 0.5, 0.8333, 0.3647], ["N", 0.5, 0.3333, 0.3647], ["N", 0.6667, 0.6667, 0.3647], ["N", 0.8333, 1.0, 0.3647], ["N", 0.6667, 0.1667, 0.3647], ["N", 0.8333, 0.5, 0.3647], ["N", 0.0, 0.8333, 0.3647], ["N", 1.0, 0.3333, 0.3647], ["H", 0.3333, 1.0, 0.3428], ["H", 0.1667, 0.1667, 0.3428], ["H", 0.3333, 0.5, 0.3428], ["H", 0.5, 0.8333, 0.3428], ["H", 0.6667, 0.6667, 0.3428], ["H", 0.6667, 0.1667, 0.3428], ["H", 0.8333, 0.5, 0.3428], ["H", 0.0, 0.8333, 0.3428], ["H", 1.0, 0.3333, 0.3428], ["Ga", 0.0075, 0.4988, 0.0019], ["Ga", 0.1654, 0.8274, 0.0017], ["Ga", 0.0004, 0.0025, 0.9988], ["Ga", 0.1686, 0.3367, 0.0015], ["Ga", 0.3426, 0.6701, 0.9937], ["Ga", 0.3366, 0.1763, 0.0028], ["Ga", 0.512, 0.509, 0.0006], ["Ga", 0.671, 0.8395, 0.9977], ["Ga", 0.5038, 0.0026, 0.9999], ["Ga", 0.6719, 0.3328, 0.0006], ["Ga", 0.8351, 0.6701, 0.0013], ["Ga", 0.8382, 0.1683, 0.0001], ["N", 0.1736, 0.6656, 0.0136], ["N", 0.3335, 0.0024, 0.0131], ["N", 0.1657, 0.1688, 0.0141], ["N", 0.3406, 0.5028, 0.0122], ["N", 0.5022, 0.8352, 0.0128], ["N", 0.5083, 0.3401, 0.0144], ["N", 0.6727, 0.6747, 0.0143], ["N", 0.8371, 0.0018, 0.014], ["N", 0.6698, 0.1673, 0.0143], ["N", 0.8398, 0.5033, 0.0131], ["N", 0.0018, 0.8359, 0.0136], ["N", 0.0029, 0.3337, 0.0154], ["Ga", 0.1689, 0.6664, 0.0552], ["Ga", 0.334, 0.0, 0.0553], ["Ga", 0.1653, 0.1665, 0.0558], ["Ga", 0.3347, 0.5018, 0.0546], ["Ga", 0.4999, 0.8328, 0.0543], ["Ga", 0.5017, 0.335, 0.0559], ["Ga", 0.6674, 0.6688, 0.0557], ["Ga", 0.8332, 0.9996, 0.0551], ["Ga", 0.6669, 0.1661, 0.0556], ["Ga", 0.8343, 0.5004, 0.0554], ["Ga", 0.0001, 0.8343, 0.0555], ["Ga", 0.9998, 0.3326, 0.0563], ["N", 0.0, 0.5, 0.0693], ["N", 0.1667, 0.8333, 0.0693], ["N", 0.0, 0.0, 0.0693], ["N", 0.1667, 0.3333, 0.0693], ["N", 0.3333, 0.6667, 0.0693], ["N", 0.3333, 0.1667, 0.0693], ["N", 0.5, 0.5, 0.0693], ["N", 0.6667, 0.8333, 0.0693], ["N", 0.5, 0.0, 0.0693], ["N", 0.6667, 0.3333, 0.0693], ["N", 0.8333, 0.6667, 0.0693], ["N", 0.8333, 0.1667, 0.0693], ["Ga", 0.0, 0.5, 0.1112], ["Ga", 0.1667, 0.8333, 0.1112], ["Ga", 0.0, 0.0, 0.1112], ["Ga", 0.1667, 0.3333, 0.1112], ["Ga", 0.3333, 0.6667, 0.1112], ["Ga", 0.3333, 0.1667, 0.1112], ["Ga", 0.5, 0.5, 0.1112], ["Ga", 0.6667, 0.8333, 0.1112], ["Ga", 0.5, 0.0, 0.1112], ["Ga", 0.6667, 0.3333, 0.1112], ["Ga", 0.8333, 0.6667, 0.1112], ["Ga", 0.8333, 0.1667, 0.1112], ["N", 0.1667, 0.6667, 0.1249], ["N", 0.3333, 1.0, 0.1249], ["N", 0.1667, 0.1667, 0.1249], ["N", 0.3333, 0.5, 0.1249], ["N", 0.5, 0.8333, 0.1249], ["N", 0.5, 0.3333, 0.1249], ["N", 0.6667, 0.6667, 0.1249], ["N", 0.8333, 1.0, 0.1249], ["N", 0.6667, 0.1667, 0.1249], ["N", 0.8333, 0.5, 0.1249], ["N", 0.0, 0.8333, 0.1249], ["N", 1.0, 0.3333, 0.1249], ["Ga", 0.1667, 0.6667, 0.1669], ["Ga", 0.3333, 1.0, 0.1669], ["Ga", 0.1667, 0.1667, 0.1669], ["Ga", 0.3333, 0.5, 0.1669], ["Ga", 0.5, 0.8333, 0.1669], ["Ga", 0.5, 0.3333, 0.1669], ["Ga", 0.6667, 0.6667, 0.1669], ["Ga", 0.8333, 1.0, 0.1669], ["Ga", 0.6667, 0.1667, 0.1669], ["Ga", 0.8333, 0.5, 0.1669], ["Ga", 0.0, 0.8333, 0.1669], ["Ga", 1.0, 0.3333, 0.1669], ["N", 0.0, 0.5, 0.1806], ["N", 0.1667, 0.8333, 0.1806], ["N", 0.0, 0.0, 0.1806], ["N", 0.1667, 0.3333, 0.1806], ["N", 0.3333, 0.6667, 0.1806], ["N", 0.3333, 0.1667, 0.1806], ["N", 0.5, 0.5, 0.1806], ["N", 0.6667, 0.8333, 0.1806], ["N", 0.5, 0.0, 0.1806], ["N", 0.6667, 0.3333, 0.1806], ["N", 0.8333, 0.6667, 0.1806], ["N", 0.8333, 0.1667, 0.1806], ["Ga", 0.0, 0.5, 0.2225], ["Ga", 0.1667, 0.8333, 0.2225], ["Ga", 0.0, 0.0, 0.2225], ["Ga", 0.1667, 0.3333, 0.2225], ["Ga", 0.3333, 0.6667, 0.2225], ["Ga", 0.3333, 0.1667, 0.2225], ["Ga", 0.5, 0.5, 0.2225], ["Ga", 0.6667, 0.8333, 0.2225], ["Ga", 0.5, 0.0, 0.2225], ["Ga", 0.6667, 0.3333, 0.2225], ["Ga", 0.8333, 0.6667, 0.2225], ["Ga", 0.8333, 0.1667, 0.2225], ["N", 0.1667, 0.6667, 0.2362], ["N", 0.3333, 1.0, 0.2362], ["N", 0.1667, 0.1667, 0.2362], ["N", 0.3333, 0.5, 0.2362], ["N", 0.5, 0.8333, 0.2362], ["N", 0.5, 0.3333, 0.2362], ["N", 0.6667, 0.6667, 0.2362], ["N", 0.8333, 1.0, 0.2362], ["N", 0.6667, 0.1667, 0.2362], ["N", 0.8333, 0.5, 0.2362], ["N", 0.0, 0.8333, 0.2362], ["N", 1.0, 0.3333, 0.2362], ["H", 0.3333, 1.0, 0.258], ["H", 0.1667, 0.1667, 0.258], ["H", 0.3333, 0.5, 0.258], ["H", 0.5, 0.8333, 0.258], ["H", 0.6667, 0.6667, 0.258], ["H", 0.6667, 0.1667, 0.258], ["H", 0.8333, 0.5, 0.258], ["H", 0.0, 0.8333, 0.258], ["H", 1.0, 0.3333, 0.258], ["O", 0.4771, 0.3823, 0.6967], ["O", 0.0785, 0.5088, 0.8579], ["O", 0.8691, 0.5999, 0.87], ["Mg", 0.3236, 0.9628, 0.7323], ["O", 0.6975, 0.7362, 0.8371], ["O", 0.0166, 0.4024, 0.6963], ["O", 0.2455, 0.0018, 0.7961], ["Mg", 0.8141, 0.7992, 0.8015], ["N", 0.3472, 0.6733, 0.9541], ["B", 0.0477, 0.4469, 0.831], ["N", 0.416, 0.1572, 0.7572], ["Mg", 0.0012, 0.3303, 0.6582], ["O", 0.6901, 0.602, 0.785], ["O", 0.4863, 0.2448, 0.9051], ["B", 0.9599, 0.1116, 0.8768], ["B", 0.4786, 0.8272, 0.7686], ["O", 0.6432, 0.2362, 0.8554], ["Mg", 0.1719, 0.1745, 0.939], ["B", 0.2933, 0.095, 0.7738], ["O", 0.0417, 0.4991, 0.6385], ["O", 0.2079, 0.0164, 0.9207], ["Mg", 0.8149, 0.2836, 0.712], ["B", 0.6815, 0.0134, 0.7995], ["Mg", 0.8946, 0.3658, 0.777], ["B", 0.7232, 0.2463, 0.6503], ["O", 0.0229, 0.0131, 0.6402], ["O", 0.5113, 0.4069, 0.87], ["O", 0.4523, 0.3477, 0.8132], ["Mg", 0.7121, 0.1415, 0.8838], ["Mg", 0.5189, 0.8629, 0.9397], ["B", 0.996, 0.5149, 0.7018], ["N", 0.4131, 0.5698, 0.7014], ["Mg", 0.5308, 0.3677, 0.7747], ["O", 0.124, 0.1806, 0.8074], ["B", 0.3774, 0.7814, 0.8833], ["O", 0.0111, 0.1171, 0.9043], ["O", 0.3632, 0.3683, 0.9129], ["O", 0.4959, 0.0183, 0.96], ["O", 0.4166, 0.581, 0.8249], ["Mg", 0.2909, 0.897, 0.8313], ["O", 0.4943, 0.8139, 0.6817], ["B", 0.5114, 0.7037, 0.6933], ["Mg", 0.0148, 0.8454, 0.9406], ["Mg", 0.9823, 0.3821, 0.891], ["Mg", 0.5574, 0.5335, 0.8349], ["O", 0.1838, 0.1279, 0.7626], ["O", 0.8174, 0.2145, 0.6379], ["B", 0.4624, 0.4785, 0.7158], ["O", 0.569, 0.5226, 0.9614], ["Mg", 0.4579, 0.227, 0.8443], ["O", 0.1513, 0.8294, 0.6429], ["O", 0.1511, 0.4423, 0.8165], ["O", 0.4924, 0.9556, 0.6414], ["O", 0.147, 0.3371, 0.9612], ["O", 0.6899, 0.2183, 0.6785], ["Mg", 0.7683, 0.2147, 0.8285], ["N", 0.2715, 0.0423, 0.8567], ["O", 0.4054, 0.0436, 0.6941], ["O", 0.1653, 0.7146, 0.8092], ["Mg", 0.2855, 0.5925, 0.8501], ["Mg", 0.3308, 0.9876, 0.6562], ["Mg", 0.5838, 0.1178, 0.7604], ["B", 0.6974, 0.5775, 0.9474], ["O", 0.3927, 0.6847, 0.7656], ["Mg", 0.0897, 0.8083, 0.7843], ["O", 0.4763, 0.4855, 0.64], ["O", 0.6984, 0.5194, 0.9216], ["Mg", 0.1182, 0.0214, 0.8297], ["B", 0.4865, 0.8184, 0.6489], ["Mg", 0.9886, 0.6302, 0.8347], ["O", 0.7476, 0.8144, 0.7379], ["Mg", 0.977, 0.6892, 0.7262], ["O", 0.6037, 0.8059, 0.6378], ["O", 0.386, 0.8093, 0.8533], ["O", 0.0022, 0.0043, 0.9589], ["O", 0.9509, 0.8058, 0.8975], ["B", 0.9402, 0.6749, 0.8945], ["Mg", 0.1701, 0.6677, 0.6577], ["O", 0.69, 0.1016, 0.7273], ["O", 0.1286, 0.27, 0.6394], ["O", 0.1574, 0.821, 0.9619], ["Mg", 0.0025, 0.9523, 0.7387], ["O", 0.1235, 0.4441, 0.9201], ["Mg", 0.977, 0.8274, 0.6607], ["Mg", 0.5566, 0.7937, 0.8297], ["O", 0.0779, 0.4557, 0.7561], ["O", 0.9782, 0.8066, 0.8231], ["Mg", 0.3389, 0.5346, 0.9237], ["O", 0.0232, 0.479, 0.9612], ["O", 0.6782, 0.8559, 0.9593], ["O", 0.6719, 0.0189, 0.9151], ["O", 0.3376, 0.1927, 0.9636], ["B", 0.0798, 0.1031, 0.7837], ["Mg", 0.5585, 0.6546, 0.7629], ["B", 0.7805, 0.5577, 0.7745], ["O", 0.9712, 0.0159, 0.8586], ["O", 0.4399, 0.9161, 0.7568], ["O", 0.3488, 0.7038, 0.6399], ["Mg", 0.6852, 0.1687, 0.9426], ["O", 0.9581, 0.0961, 0.7256], ["O", 0.0933, 0.6512, 0.6959], ["O", 0.9129, 0.6581, 0.7671], ["N", 0.1892, 0.2675, 0.7035], ["O", 0.6691, 0.0037, 0.8291], ["O", 0.3578, 0.167, 0.6432], ["O", 0.9517, 0.9834, 0.7794], ["B", 0.0924, 0.413, 0.9484], ["Mg", 0.1963, 0.4448, 0.7246], ["Mg", 0.2889, 0.3771, 0.8112], ["Mg", 0.8339, 0.0196, 0.94], ["O", 0.3629, 0.8623, 0.9036], ["Mg", 0.1816, 0.6829, 0.9375], ["O", 0.8725, 0.4851, 0.7142], ["O", 0.9065, 0.1967, 0.8683], ["Mg", 0.6401, 0.6536, 0.6527], ["O", 0.972, 0.135, 0.6756], ["Mg", 0.861, 0.7964, 0.8593], ["Mg", 0.5708, 0.0183, 0.6938], ["N", 0.754, 0.1494, 0.7857], ["O", 0.658, 0.3096, 0.6377], ["Mg", 0.5154, 0.2557, 0.6737], ["B", 0.7684, 0.7858, 0.7109], ["O", 0.6773, 0.3302, 0.9612], ["O", 0.9225, 0.42, 0.8189], ["O", 0.8204, 0.6907, 0.6396], ["O", 0.0015, 0.6321, 0.9143], ["Mg", 0.2076, 0.5914, 0.784], ["Mg", 0.8501, 0.469, 0.9386], ["Mg", 0.5092, 0.3332, 0.9443], ["Mg", 0.1063, 0.0064, 0.8873], ["Mg", 0.3154, 0.0083, 0.9532], ["O", 0.125, 0.8691, 0.7414], ["Mg", 0.6907, 0.3958, 0.8852], ["Mg", 0.7839, 0.0209, 0.7514], ["O", 0.8432, 0.1755, 0.9617], ["O", 0.8282, 0.664, 0.9603], ["O", 0.8984, 0.8044, 0.7023], ["Mg", 0.3311, 0.3776, 0.6696], ["N", 0.4561, 0.4573, 0.7455], ["O", 0.7351, 0.417, 0.7725], ["O", 0.7976, 0.3239, 0.9077], ["B", 0.046, 0.1361, 0.6519], ["Mg", 0.3583, 0.0366, 0.894], ["N", 0.6118, 0.874, 0.7841], ["B", 0.0466, 0.1702, 0.7038], ["O", 0.6593, 0.737, 0.6911], ["Mg", 0.3286, 0.2512, 0.731], ["B", 0.4457, 0.3418, 0.8953], ["O", 0.3709, 0.656, 0.8892]]}, "definitions": "The barrier for holes is the channel's valence edge less the insulator's, and that for electrons is the insulator's conduction edge less the channel's. By our own rule, the glass's valence edge passes over one filled level for every 20 anions, which in oxides usually puts it 0.2 to 0.7 eV under the highest, and with nitrogen can put it further. Its conduction edge passes over up to as many empty levels that are spread over fewer than ten atoms.", "run_times": ["r²SCAN and HSE06 on the channel's crystal (4 atoms): 11 s on 16 vCPUs (Intel Xeon).", "melt, quench and vibrations of the glass with PET-MAD, 6 runs (134 atoms): 1,848 to 1,910 s each on 4 vCPUs (AMD EPYC).", "r²SCAN relaxation of the glass in the DFT code, 6 runs (134 atoms): 339 to 821 s each on 16 vCPUs (Intel Xeon).", "levels of the glass in the DFT code, once with HSE06 and twice with dielectric-dependent PBE0, 6 runs (134 atoms): 324 to 904 s each on 16 vCPUs (AMD EPYC, Intel Xeon).", "melt and quench of the insulator on the channel with PET-MAD, 10 runs (317 atoms): 910 to 1,846 s each on 16 vCPUs (AMD EPYC, Intel Xeon).", "r²SCAN relaxation of the stack in the DFT code, 10 runs (407 atoms): 368 to 1,564 s each on 16 vCPUs (Intel Xeon)."]}